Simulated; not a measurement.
{"formula": "Mg2SiS4", "space_group": "Pnma", "property": "point defect", "of": {"defect": "Li on Mg's site", "site": ["Mg", "4c", 0.2312, 0.25, 0.4927]}, "method": {"name": "r²SCAN supercell at one k-point, searched from several starting structures in PBEsol, corrected for its size, and set against HSE06's band edges", "program": "VASP 6.6.1, with our DFT code for the band edges and the permittivity, and pydefect 0.10.1 for the correction", "known_error": "Twenty-four acceptors' levels were 0.26 eV from measured ones on average, and mostly too deep, and localised holes were up to 0.8 eV too deep; formation energies were 0.5 eV off for Schottky and Frenkel pairs, nearly all in halides, and a like calculation of neutral oxygen vacancies was 0.8 eV off."}, "notes": ["The remaining notes are on the crystal's structure and ground state.", "The gap in r²SCAN is typically 20 to 30% too narrow, by our tests."], "caution": "Some of these results are doubtful; see the notes after them.", "values": {"host_band_gap_eV": 4.03, "stable_charges": [1, 0, -1], "transition_levels": [{"charges": "+1/0", "above_valence_band_eV": null, "below_conduction_band_eV": null}, {"charges": "0/-1", "above_valence_band_eV": 0.69, "below_conduction_band_eV": 3.33, "kind": "hole localised at the defect"}], "formation_energy_with_fermi_level_at_valence_band_top_eV": {"+1": 0.69, "0": 1.09, "-1": 1.78}, "formation_energy_with_fermi_level_in_mid_gap_eV": -0.23, "growth_for_these_energies": {"favours_the_defect": "most", "chemical_potentials_from_elements_at_0_K_eV": {"Li": -2.43, "Mg": -3.45}, "in_equilibrium_with": ["elemental S", "solid Li₂SiS₃ from the Materials Project"]}, "unpaired_electrons": {"+1": 0, "0": 1, "-1": 0}, "capture_of_a_carrier": {"charge_before": 0, "captures": "electron", "zero_phonon_line_eV": 3.33, "relaxation_energy_eV": 0.51, "mean_phonon_energy_meV": 41, "huang_rhys_factor": 12.6, "classical_barrier_to_nonradiative_capture_eV": 3.87, "emission_peak_if_radiative_eV": 2.82, "emission_width_at_300_K_eV": 0.42}}, "structure": {"cell": {"a": 12.722, "b": 7.434, "c": 5.926}, "sites": [["Mg", "4a", 0, 0, 0], ["Mg", "4c", 0.2312, 0.25, 0.4927], ["Si", "4c", 0.4105, 0.25, 0.9059], ["S", "4c", 0.065, 0.25, 0.739], ["S", "4c", 0.4078, 0.25, 0.2611], ["S", "8d", 0.1661, 0.5242, 0.2533]], "relaxed_in": "r²SCAN", "starting_structure": "a calculated one from the Materials Project"}, "ground_state": {"method": "r²SCAN", "program": "our DFT code", "energy_above_hull_meV_per_atom": 0, "magnetic_order": "none"}, "notes_on_the_results": {"notes": ["Charges from +3 to −1 were calculated, in a supercell of 56 atoms whose images lie 9.5 Å apart. There, at one mean-value k-point, away from Γ, VASP relaxed 14 defect structures with PBEsol, and then, with r²SCAN, the best at each charge that the defect held. A relaxation stops, often at its first step in the second functional, once it is predicted to gain under 4 meV more in the first or 8 meV in the second, and that gain is counted. One that runs out of steps may have up to 50 meV left. The size correction (after Kumagai and Oba) uses a static permittivity of 8.5 to 9.5 by axis. Of two sites it is on the one that is lowest at a charge of −1, by 0.12 eV in PBEsol. Its other charges were started only there, and on another site its levels may differ.", "Aligned by the mean electrostatic potential, HSE06's valence-band top lies 0.46 eV below r²SCAN's, and its conduction-band bottom 0.11 eV above r²SCAN's, whose gap is 3.46 eV with the supercell's settings. Unless it is said below, a deep level stays put while those edges move, so its depth changes by that edge's shift.", "The level (+1/0) isn't settled, since if the localised hole comes out too deep, it comes out too near the valence band. The crossing (+1/−1) doesn't depend on that, and lies 0.55 eV above the valence-band top. At the level (0/−1) the hole is localised on a single S (one with 1 Li, 2 Mg and 1 Si neighbours). Its energy is taken from the orbital that it empties, in the distorted cell with that orbital filled, since r²SCAN would spread it out, and moves with the valence-band top from r²SCAN to HSE06.", "At a charge of −1, it has 6 S at 2.55 to 2.70 Å, where Mg had 6 S at 2.57 to 2.63 Å. At a charge of +1, it has 6 S at 2.36 to 2.73 Å, where Mg had 6 S at 2.57 to 2.63 Å, and lies 0.5 Å off the site, and 2 S atoms have moved 0.8 to 0.9 Å off their sites. At a charge of 0 the defect has the localised hole. 59% of its orbital is on one S, with 17% on another S nearby. The first S's bond to Si, of 2.13 Å, lengthens by 0.04 Å, its 2 bonds to Mg, of 2.57 Å, lengthen by between 0.06 and 0.15 Å, and its bond to Li, of 2.70 Å, lengthens by 0.27 Å.", "At a charge of 0 the defect can capture an electron from the conduction-band bottom, which frees 3.33 eV. The atoms then move, by 2.1 amu^½ Å in mass-weighted distance, and give 0.51 eV to phonons, so the emission peaks at 2.82 eV. Of that relaxation, 0.16 eV is the correction for the cell's size, mostly for the ions' polarisation beyond it. The motion and its forces are only those within the cell. By the forces that set off that motion, the phonons' mean energy is 41 meV, and so the Huang–Rhys factor is 13. That makes the band 0.34 eV wide at half its height in the cold, and 0.42 eV at 300 K. The two states' parabolas cross 3.9 eV up, which is the classical barrier to capture without light. Any error in HSE06's gap passes into these energies. Stiff modes rule the phonons' mean energy, so the Huang–Rhys factor is a lower bound. In our tests in GaN, this method's emission peaks were 0.15 to 0.9 eV too low.", "These numbers aren't settled, and are only for information. Counted from the valence-band top, the runs put the level (+1/0) at 0.40 eV.", "With the Fermi level less than 2.25 eV below the conduction-band bottom its energy is below zero, so it would form until it had pushed the Fermi level back.", "The charge 0 is stable by only 0.15 eV, which is within this method's error, so it may not be stable at all. This Li has no valence electron left to give once the defect's charge is −1, so at +1 the further holes are on the host's atoms, some of which may have formed a new bond. Only the nearest neighbours are listed, so longer bonds may be left out. HSE06 often makes so wide a gap too narrow, by a few tenths of an eV or, in the widest, by over 2 eV, so levels may lie further from one edge or both than is given, and one just inside the true gap may be missed. The edges' error also passes into the formation energies of charged states, and of those with a shallow or localised carrier."]}, "run_times": {"this_property": ["Our DFT code, r²SCAN single point (28 atoms, 16 k-points): 14 s on 4 vCPUs (AMD EPYC).", "Our DFT code, HSE06 single point (28 atoms, 18 k-points): 57 s on 32 vCPUs (AMD EPYC).", "Our DFT code, r²SCAN single point with band energies (28 atoms, 40 k-points, bands at 4 k-points): 11 s on 16 vCPUs (AMD EPYC).", "Our DFT code, r²SCAN DFPT Γ-point phonons, permittivity and Born charges with their ground state (28 atoms, 16 k-points, further k-points of its own for the field's response): 87 s on 16 vCPUs (AMD EPYC).", "pydefect, finite-size charge corrections, 22 runs: 2 to 4 s each on 4 vCPUs, summing to 52 s.", "Its runs, timed or not, include those on the perfect crystal, and any on an element, but not those behind its hull of competing phases."]}}